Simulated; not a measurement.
{"formula": "K2AgCaF6", "space_group": "P4/mmm", "property": "magnetic ground state among collinear orders", "method": {"name": "r²SCAN", "program": "dft", "known_error": "On oxides and halides that come out as metals without a U in our tests, it told rightly whether a magnet has a net moment or is an antiferromagnet in 25 of 44, and gave moments to 32 of 38 that have no magnetic order. Its competing phases and elements may have used any of our builds. Put on one zero, their energies agreed within 0.13 meV per atom in nine of ten, but about one magnetic run in fifty ended in another state."}, "notes": ["The moments are spins alone, and a site's is that within a sphere whose radius is about 0.4 of its atom's shortest bond.", "A label such as F2 counts that element's sites, in the structure's order.", "Without a U, r²SCAN can turn an insulating oxide or halide with moments into a metal.", "r²SCAN can give a metal moments that are too large, or that the real one lacks, and can choose the wrong order."], "caution": "Some of these results are doubtful; see the notes after them.", "values": {"magnetic_order": "antiferromagnetic", "kind_of_order_is_decided_in_this_method": false, "net_moment_μB_per_formula_unit": 0.0, "site_moments_μB": {"Ag": [0.54, -0.54], "F2": [0.11, -0.11], "F3": [0.08, -0.08]}, "list_of_orders": [{"order": "spins opposed in 1/4 of the Ag–Ag pairs at 4.40 Å and none at 8.68 Å", "energy_meV_per_magnetic_atom": -3.1}, {"order": "the ground state's order (spins opposed in none of the Ag–Ag pairs at 4.40 Å and all at 8.68 Å)", "energy_meV_per_magnetic_atom": -2.4}, {"order": "parallel spins", "energy_meV_per_magnetic_atom": 0}, {"order": "spins opposed in none of the Ag–Ag pairs at 4.40 Å and half at 8.68 Å", "energy_meV_per_magnetic_atom": 0.3}, {"order": "spins opposed in all of the Ag–Ag pairs at 4.40 Å and none at 8.68 Å (0.2 μB on Ag)", "energy_meV_per_magnetic_atom": 54}]}, "structure": {"cell": {"a": 4.395, "c": 8.68}, "sites": [["K", "2g", 0, 0, 0.2354], ["Ag", "1c", 0.5, 0.5, 0], ["Ca", "1d", 0.5, 0.5, 0.5], ["F", "2e", 0, 0.5, 0.5], ["F", "2f", 0, 0.5, 0], ["F", "2h", 0.5, 0.5, 0.2449]], "relaxed_in": "r²SCAN", "starting_structure": "a calculated one from the Alexandria database"}, "ground_state": {"method": "r²SCAN", "program": "dft", "energy_above_hull_meV_per_atom": 41}, "notes_on_the_results": {"notes": ["By their coarse meshes of k-points, the list's energies can be several meV off.", "The magnetic order is undecided, since the lowest states are too close to rank with confidence. One of them has a net moment of 0.9 μB per formula unit, and the values are for another. Spins are parallel out to 6.22 Å, and opposed in all of the Ag–Ag pairs at 8.68 Å and in none at 8.79 Å. The spins form alternating (001) layers, 8.7 Å apart. The pairs that F bridges at over 140° are Ag–F–Ag at 4.40 Å (180°), all parallel.", "This is the lowest state found from nine collinear starts. The list's distances and energies, per Ag, are from rougher runs with fewer k-points, on the structure relaxed from parallel spins. With the full k-points, and relaxed only where that promised a gain, this state lies 0.5 meV per Ag below parallel spins. Relaxing this order promised next to no gain, so its structure is the one to which the parallel start relaxed. The order that is lowest in the list ends 1.0 meV per Ag above this one. The list leaves out further states, from +30 up."]}}